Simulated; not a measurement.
{"formula": "SrAu4ZnAl2", "space_group": "R-3m", "property": "Bader charges", "method": {"name": "r²SCAN, with Bader's analysis of the density", "program": "our DFT code", "known_error": "In our tests on over 100 crystals, our DFT code's and VASP's mean charges of an element differed by 0.01 e in the median, and by about 0.3 e at most, in perchlorates, where our DFT code's match a calculation with all the electrons."}, "notes": ["Sites are numbered by element in the order of the structure's list, and are given only where an element's atoms differ by 0.05 e or more.", "A Bader charge is not an oxidation state: in a salt it's usually smaller, and in an alloy it also counts how the atoms share the space.", "Our own script averages the atoms' charges, and gives any maximum of the density on a bond between two like atoms of a non-metal or metalloid to those atoms.", "Electrons between the atoms, as in an electride, count as an atom's unless the density has a maximum there.", "The values leave out spin–orbit coupling."], "structure": {"cell": {"a": 4.392, "c": 28.364}, "sites": [["Sr", "3a", 0, 0, 0], ["Au", "6c", 0, 0, 0.1363], ["Au", "6c", 0, 0, 0.4059], ["Zn", "3b", 0, 0, 0.5], ["Al", "6c", 0, 0, 0.2377]], "relaxed_in": "r²SCAN", "starting_structure": "a calculated one from the Alexandria database"}, "values": {"mean_charges_e": {"Sr": 1.44, "Au": -1.34, "Zn": 0.62, "Al": 1.66}, "charges_of_unlike_sites_e": {"Au1": -1.0, "Au2": -1.69}, "mean_basin_volumes_Å3": {"Sr": 19.6, "Au": 27.2, "Zn": 10.8, "Al": 9.4}}, "ground_state": {"method": "r²SCAN", "program": "our DFT code", "energy_above_hull_meV_per_atom": 97, "magnetic_order": "none"}, "run_times": {"this_property": ["Our DFT code, r²SCAN single point with Bader charges (8 atoms, 722 k-points): 41 s on 4 vCPUs (Intel Xeon)."]}}